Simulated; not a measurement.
{"formula": "SrAu4", "space_group": "I4/mmm", "property": "optical response and colour of a metal", "method": {"name": "r²SCAN", "program": "dft", "known_error": "In our tests on 21 metals, its reflectance near 633 nm missed the measured one by 4 percentage points in the median, but by 19 to 28 in copper, TiN and AuAl₂, and in an earlier test by 38 in VN."}, "notes": ["The spectrum is that of independent particles, without local fields or spin–orbit coupling. The free electrons' damping isn't calculated, but taken as 0.1 eV. The transitions between bands are smeared by 0.1 eV, and their lifetimes, which would smooth peaks and dips, are left out.", "A reflectance is a flat surface's at normal incidence, and the colour is that of its mirror reflection in daylight. They and ε are means over polarisations. The film is free-standing and has that mean ε, and the sunlight is AM1.5G. The sphere is far smaller than the wavelength, and a value for a range is a mean over photon energy. The dip is the lowest clear local minimum from 390 to 750 nm, and its place is only rough.", "r²SCAN puts the filled d bands of Au too high, so any transitions from them begin too low, in a true metal by some tenths of an eV.", "The lowest plasmon is taken as the first energy at which ε₁ rises through zero with an ε₂ under 2, or under 5 if that zero is sharp."], "structure": {"cell": {"a": 6.571, "c": 5.081}, "sites": [["Sr", "2a", 0, 0, 0], ["Au", "8j", 0.2011, 0.5, 0]], "relaxed_in": "r²SCAN", "starting_structure": "a guess, made by putting other elements into another crystal's structure, and relaxing or resizing it with learned potentials"}, "values": {"unscreened_plasma_energy_of_free_electrons_eV": 5.17, "least_unscreened_plasma_energy_over_polarisations_eV": 5.08, "polarisation_of_plasmon_and_onset": "none, as they are those of the mean ε", "lowest_plasmon_eV": null, "interband_onset_eV": null, "reflectance_percent": {"450 nm": 53, "550 nm": 63, "633 nm": 52, "650 nm": 51}, "permittivity_at_633_nm": {"ε1": -2.3, "ε2": 16}, "dip_in_reflectance": {"wavelength_nm": 670, "reflectance_percent": 51}, "interband_ε2": {"0.5 eV": 29, "0.75 eV": 31, "1 eV": 30, "1.25 eV": 29, "1.5 eV": 16, "2 eV": 17, "3 eV": 6.2, "5 eV": 5.1}, "plasmonic_quality_−ε1/ε2_at_633_nm": 0.15, "colour_CIELAB": {"L*": 82, "a*": -7, "b*": 6, "C*": 10}, "sunlight_absorbed_by_an_opaque_piece_percent": 38, "daylight_through_a_10_nm_film_percent": 29, "width_of_hyperbolic_range_eV": 0.0, "absorption_of_a_small_sphere_in_water_um2_per_um3": {"400 to 700 nm": 27, "700 to 1350 nm": 6.9}, "mean_interband_ε2_from_800_to_2500_nm": 28}, "ground_state": {"method": "r²SCAN", "program": "dft", "energy_above_hull_meV_per_atom": 61, "magnetic_order": "none"}, "notes_on_the_results": {"notes": ["The free electrons' plasma energy is 5.17 eV (5.1 across c and 5.4 along c). The mean ε₁ first rises through zero at 3.74 eV, but with an ε₂ of 5.8 that is too damped to count as a plasmon. The mean ε has no plasmon up to 24 eV.", "Up to 8 eV, the mean ε₂ of the transitions between bands has local peaks of 31 at 0.8 eV and 18 at 2.0 eV. It is already over 1 at 0.3 eV, the lowest energy that is looked at, so no onset is given.", "At 633 nm, by axis, ε is −5.2 + 19i across c and 3.3 + 11i along c. Depending on the polarisation, it reflects 58% across c and 39% along c, a contrast of 19 points.", "Between 0.5 and 5 eV, a small sphere of it in water absorbs with its most prominent peak at 1.73 eV, where its cross-section for each volume is 16 μm² per μm³ and ε is −3.7 + 7.5i for the polarisation that absorbs most. By 5 eV that cross-section has risen further, to 75. The sphere's plasmon needs ε₁ near −3.5 and a small ε₂.", "From 3.25 eV to 4.87 eV, ε₁ is negative for one polarisation and positive for another, and that is the widest of several such stretches. But to count as hyperbolic it has to be larger in size than ε₂ in both, and no such range is 0.05 eV wide. Within that stretch it comes nearest at 4.56 eV, where ε is −1.1 + 5.4i across c and 2.6 + 7.4i along c."]}, "run_times": {"this_property": ["r²SCAN single point with independent-particle optics (5 atoms, 9×9×9 k-mesh, 82 bands, k·p interpolation between the k-points): 85 s on 4 vCPUs (Intel Xeon)."]}}